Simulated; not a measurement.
{"property": "energy of a planar fault", "host": "InSb", "host_structure": "zinc-blende", "fault": "twin lamella three spacings thick on (1 1 1)", "series": ["The twin lamella three spacings thick on (1 1 1) in zinc-blende crystals", "Planar faults in zinc-blende InSb"], "definition": "The energy is the excess over the perfect crystal, for each unit of the fault's area. The energy is the whole inclusion's, with both its faces.", "method": "r²SCAN, with plane waves and PAW, in a periodic cell of 30 atoms with no vacuum, and one fault in its 57 Å. The stacking defines the structure, so none was searched for. The atoms and the cell relaxed along the normal, keeping the threefold symmetry. The plane waves faded out smoothly about a cutoff of 360 eV, with Gaussian smearing of 0.01 eV, and energies are taken to zero width. It was relaxed on 6×6×1 k-points, and its energy is on 10×10×1. The DFT code's search for lower electronic states ran on each final structure, and included magnetic ones. HSE06, PBEsol and LDA repeated it as single points on r²SCAN's structures, at 300, 300 and 300 eV. The structures were scaled by 0.995 for PBEsol and 0.984 for LDA, which brings the pure host to that functional's own volume. HSE06 took the coarser mesh, and its energies add r²SCAN's change from that to the finer one. TASK gave band edges alone. There is no spin–orbit coupling, and no vibration or temperature. Neighbours are listed out to 3.46 Å, or to 1.22 times the nearest one's distance if that is more.", "known_errors": "Against measured intrinsic, I2 and single Shockley faults in 20 semiconductors, the median error was 10% (6 mJ/m²) in r²SCAN, 11% in HSE06, 18% in PBEsol and 29% in LDA. r²SCAN missed by a factor of 1.7 to 4.6 in ZnO, where it was low, and in GaN, InN, BeO, ZnS and ZnSe, where it was high. Other stackings' energies weren't checked. Cells half as long again moved 14 faults' energies by 1.2 mJ/m² (0.5%) on average, and at most by 9 (2.5%).", "doubts": ["Some of these results are doubtful; see the notes after them."], "fault_energy_mJ_per_m2": {"r2SCAN": 33.4, "HSE06": 31.2, "PBEsol": 34.1, "LDA": 36.6}, "agreement": "The methods agree on the sign. They span 5.4, or 16% of their mean size.", "band_edges": {"about": "These are one-electron levels of the repeated cell, with no exciton. Each shift is from the perfect crystal's edge, aligned by the atoms' potentials midway between faults, and a narrowing over the gap means that the bands overlap. r²SCAN looked for the edges at the crystal's valleys and along lines of the plane's zone, and the other functionals took its best k-points, which are in the cell's first two reciprocal vectors. A share is a level's within 8 Å of a fault's middle, where 27% of the atoms lie. A level that the fault binds weakly or repels depends on the faults' spacing, and on the field that their steps of potential leave between them. A shift away from the gap comes from the repetition, and a lone fault has none. Against 12 measured falls of an exciton's energy at stacking faults, HSE06's narrowing had a median error of 23% (0.03 eV). It was within 15% for six of seven faults in 4H-SiC and 78% too large for the (4,1) fault, and 31 to 52% too small in GaN, ZnO and GaAs. Other boundaries' levels weren't checked. Cells half as long again moved five narrowings by 0.02 eV (14%) on average, and more than doubled 3C-SiC's, which is polar.", "HSE06": {"perfect_gap_eV": 0.251, "narrowing_eV": -0.009, "last_filled_level": {"shift_eV": 0.001, "share_near_a_fault": 0.4, "k_in_the_plane": [0.0, 0.0]}, "first_empty_level": {"shift_eV": 0.01, "share_near_a_fault": 0.25, "k_in_the_plane": [0.0, 0.0]}}, "TASK": {"perfect_gap_eV": 0.391, "narrowing_eV": -0.002, "last_filled_level": {"shift_eV": 0.008, "share_near_a_fault": 0.37, "k_in_the_plane": [0.0, 0.0]}, "first_empty_level": {"shift_eV": 0.01, "share_near_a_fault": 0.25, "k_in_the_plane": [0.0, 0.0]}}, "agreement_on_the_narrowing": "Every method is within 0.01 of zero."}, "rise_in_an_electron's_potential_energy_across_the_fault_towards_the_cation_face_eV": {"r2SCAN": 0.0, "HSE06": 0.002, "PBEsol": -0.003, "LDA": -0.006}, "at_the_fault_r2SCAN": {"energy_for_each_cell_of_the_plane_meV": 38.8, "area_of_that_cell_ang2": 18.61, "on_the_coarser_mesh_mJ_per_m2": 32.1, "expansion_along_the_normal_ang": 0.017, "before_relaxing_mJ_per_m2": 34.3, "layers_by_cubic_or_hexagonal_stacking": "cccccchcchccccc", "nearest_inequivalent_atoms": [{"element": "Sb", "height_ang": -4.26, "stacking": "hexagonal", "neighbours_ang": "3 In at 2.839, 1 In at 2.851", "bader_charge_e": -0.54}, {"element": "In", "height_ang": -3.31, "stacking": "cubic", "neighbours_ang": "4 Sb at 2.839", "bader_charge_e": 0.54}, {"element": "Sb", "height_ang": -0.47, "stacking": "cubic", "neighbours_ang": "4 In at 2.838", "bader_charge_e": -0.54}, {"element": "In", "height_ang": 0.47, "stacking": "cubic", "neighbours_ang": "4 Sb at 2.838", "bader_charge_e": 0.54}, {"element": "Sb", "height_ang": 3.31, "stacking": "cubic", "neighbours_ang": "4 In at 2.840", "bader_charge_e": -0.54}, {"element": "In", "height_ang": 4.26, "stacking": "hexagonal", "neighbours_ang": "3 Sb at 2.840, 1 Sb at 2.851", "bader_charge_e": 0.54}]}, "perfect_crystal_r2SCAN": {"space_group": "F-43m (216)", "unstrained_cell_to_which_the_indices_refer": {"a_ang": 6.555, "b_ang": 6.555, "c_ang": 6.555, "alpha": 90.0, "beta": 90.0, "gamma": 90.0}, "bulk_modulus_at_fixed_shape_and_sites_GPa": 43, "unstrained_gap_eV": 0.03, "atoms": [{"element": "Sb", "neighbours_ang": "4 In at 2.839", "bader_charge_e": -0.54}, {"element": "In", "neighbours_ang": "4 Sb at 2.839", "bader_charge_e": 0.54}]}, "structure_r2SCAN": {"space_group": "P3m1 (156)", "cell_ang": [[4.635, 0.0, 0.0], [2.318, 4.014, 0.0], [0.0, 0.0, 56.788]], "atoms_ang": ["In 0.000 0.000 -0.009", "Sb 0.000 0.000 2.831", "In 4.635 2.676 3.775", "Sb 4.635 2.676 6.614", "In 2.318 1.338 7.559", "Sb 2.318 1.338 10.398", "In 0.000 0.000 11.342", "Sb 0.000 0.000 14.182", "In 4.635 2.676 15.126", "Sb 4.635 2.676 17.965", "In 2.318 1.338 18.910", "Sb 2.318 1.338 21.748", "In 0.000 0.000 22.698", "Sb 0.000 0.000 25.549", "In 2.318 1.338 26.496", "Sb 2.318 1.338 29.333", "In 4.635 2.676 30.277", "Sb 4.635 2.676 33.115", "In 0.000 0.000 34.065", "Sb 0.000 0.000 36.916", "In 4.635 2.676 37.863", "Sb 4.635 2.676 40.700", "In 2.318 1.338 41.644", "Sb 2.318 1.338 44.483", "In 0.000 0.000 45.428", "Sb 0.000 0.000 48.267", "In 4.635 2.676 49.212", "Sb 4.635 2.676 52.051", "In 2.318 1.338 52.995", "Sb 2.318 1.338 55.835"]}, "notes_on_the_results": {"doubts": ["In HSE06 the DFT code warned of gap_may_close. That is a numerical caution on a cell with little or no gap, and not a finding."]}, "run_times": ["r²SCAN relaxation of the perfect crystal, in the DFT code (2 atoms): 9 s on 8 vCPUs (AMD EPYC).", "r²SCAN relaxation of a fault, with single points of it and of the perfect crystal, in the DFT code (30 atoms): 158 s on 16 vCPUs (AMD EPYC).", "HSE06 single points on r²SCAN's structures, in the DFT code (30 atoms): 523 s on 16 vCPUs (Intel Xeon).", "PBEsol search for the perfect crystal's volume, in the DFT code (2 atoms): 16 s on 8 vCPUs (Intel Xeon).", "PBEsol single points on r²SCAN's structures, in the DFT code (30 atoms): 98 s on 16 vCPUs (AMD EPYC 9755).", "LDA search for the perfect crystal's volume, in the DFT code (2 atoms): 14 s on 8 vCPUs (Intel Xeon).", "LDA single points on r²SCAN's structures, in the DFT code (30 atoms): 86 s on 16 vCPUs (AMD EPYC 9755).", "TASK single points on r²SCAN's structures, in the DFT code (30 atoms): 164 s on 16 vCPUs (AMD EPYC)."]}